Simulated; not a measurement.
{"formula": "Bi4V2O11", "space_group": "Cm", "property": "piezoelectric response", "method": {"name": "r²SCAN, from the Berry phases and stresses of strained cells, the Born charges and the vibrations at Γ, at 0 K", "program": "dft", "known_error": "In our tests of r²SCAN on three crystals like wurtzite, d₃₃ was 2 to 20% from the measured one, and a soft crystal's coefficients, or those whose electrons' and atoms' parts largely cancel, can be much further off."}, "notes": ["The coefficients are the independent ones of one domain, in Voigt's notation, with x along a and y in the plane of a and b. e is for a held strain, and d for a free crystal. Both change sign in the inverted crystal.", "The values leave out spin–orbit coupling.", "The remaining notes are on the crystal's structure and ground state.", "With spin–orbit coupling a gap in r²SCAN is usually too narrow, so it needn't be nearer the real one than the gap without."], "caution": "Some of these results are doubtful; see the notes after them.", "structure": {"cell": {"a": 6.054, "b": 14.491, "c": 5.967, "beta": 101.22}, "sites": [["Bi", "4b", 0, 0.1653, 0], ["Bi", "4b", -0.0071, 0.3308, 0.5028], ["V", "2a", 0.4486, 0, 1.0067], ["V", "2a", 0.9811, 0, 0.5337], ["O", "2a", 0.0846, 0, 0.2999], ["O", "2a", 0.2053, 0, 0.7801], ["O", "2a", 0.6775, 0, 0.899], ["O", "4b", 0.2113, 0.2482, 0.8309], ["O", "4b", 0.1438, 0.234, 0.3171], ["O", "4b", 0.3372, 0.3993, 0.5449], ["O", "4b", 0.4376, 0.0995, 0.1566]], "relaxed_in": "r²SCAN", "starting_structure": "a calculated one from the Materials Project"}, "values": {"largest_longitudinal_e_C_per_m2": null, "largest_longitudinal_d_pC_per_N": null, "largest_shear_d_pC_per_N": null, "size_of_hydrostatic_d_pC_per_N": null, "largest_longitudinal_g_mV_m_per_N": null, "largest_thickness_coupling_k2_percent": null, "largest_shear_thickness_coupling_k2_percent": null, "largest_clamped_film_e31f_C_per_m2": null, "largest_harvesting_figure_GPa": null, "e_C_per_m2": null, "d_pC_per_N": null}, "ground_state": {"method": "r²SCAN", "program": "dft", "energy_above_hull_meV_per_atom": 39, "magnetic_order": "none"}, "notes_on_the_results": {"notes": ["No reliable coefficients were found. With the atoms free, the lowest eigenvalue of the elastic constants, which counts a shear's constant twice, is −173.5 GPa. That rests on the vibration at 17 cm⁻¹, a small error in which would change it greatly, so the calculation can't tell whether the crystal is mechanically stable. The lowest eigenvalue belongs to a strain in the proportions ε₄ = 0.8, ε₆ = 1, with x along a and y in the plane of a and b. What the strained cells gave in r²SCAN follows. Those numbers are for a cell that is held in this shape, and don't count as results. Elastic constants, with the atoms free and no field: C₁₁ = 73.9, C₁₂ = 30.5, C₁₃ = 38.0, C₂₂ = 64.3, C₂₃ = 31.0, C₃₃ = 85.0, C₄₄ = −18.2, C₅₅ = 35.0, C₆₆ = −37.9, C₁₅ = 25.7, C₂₅ = −0.3, C₃₅ = 26.0 and C₄₆ = −57.9 GPa. Piezoelectric stress coefficients, with x along a and y in the plane of a and b: e₁₁ = 2.51, e₁₂ = 1.06, e₁₃ = −0.31, e₁₅ = −0.17, e₂₄ = −0.45, e₂₆ = 0.97, e₃₁ = 0.43, e₃₂ = −0.70, e₃₃ = −2.65 and e₃₅ = 0.29 C/m².", "The lowest vibration at Γ, at 17 cm⁻¹, is too near zero to tell whether the crystal would distort.", "The remaining notes are on the crystal's structure and ground state.", "The crystal's relaxation moved far from the starting structure.", "Such an estimate is often off by about 10 meV per atom. The estimate rests on a structure that a learned potential relaxed, and DFT didn't.", "Another structure of this formula, one from the Materials Project in space group P2_1/c, lies 34 meV per atom below the crystal.", "Without spin–orbit coupling, a wide gap in r²SCAN of an oxide of Bi is typically within about 10% of the measured edge of absorption."]}, "run_times": {"this_property": ["r²SCAN DFPT Γ-point phonons, permittivity and Born charges with their ground state (17 atoms, 60 k-points, further k-points of its own for the field's response): 78 s on 16 vCPUs (AMD EPYC).", "r²SCAN single point with Berry-phase polarisation, 5 runs (17 atoms, 80 k-points): 26 to 34 s each on 4 vCPUs (AMD EPYC), summing to 2.5 min.", "r²SCAN single point with Berry-phase polarisation, 4 runs (17 atoms, 80 k-points): 11 to 15 s each on 16 vCPUs (AMD EPYC), summing to 53 s.", "Together these used 45 vCPU-minutes."]}}